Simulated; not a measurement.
{"formula": "SrPb2Sb2", "space_group": "R-3m", "property": "Bader charges", "method": {"name": "r²SCAN+rVV10, with Bader's analysis of the density", "program": "our DFT code", "known_error": "In our tests on over 100 crystals, our DFT code's and VASP's mean charges of an element differed by 0.01 e in the median, and by about 0.3 e at most, in perchlorates, where our DFT code's match a calculation with all the electrons."}, "notes": ["A Bader charge is not an oxidation state: in a salt it's usually smaller, and in an alloy it also counts how the atoms share the space.", "Our own script averages the atoms' charges, and gives any maximum of the density on a bond between two like atoms of a non-metal or metalloid to those atoms.", "Electrons between the atoms, as in an electride, count as an atom's unless the density has a maximum there.", "The values leave out spin–orbit coupling.", "The remaining notes are on the crystal's structure and ground state.", "The ground state's two gaps alone don't show whether spin–orbit coupling has inverted the bands."], "caution": "The crystal's structure or ground state is in some doubt; see the notes after the results.", "structure": {"cell": {"a": 4.569, "c": 28.608}, "sites": [["Sr", "3a", 0, 0, 0], ["Pb", "6c", 0, 0, 0.209], ["Sb", "6c", 0, 0, 0.4052]], "relaxed_in": "r²SCAN+rVV10", "starting_structure": "a calculated one from the Alexandria database"}, "values": {"mean_charges_e": {"Sr": 1.4, "Pb": 0.33, "Sb": -1.03}, "mean_basin_volumes_Å3": {"Sr": 21.1, "Pb": 32.2, "Sb": 43.4}}, "ground_state": {"method": "r²SCAN+rVV10", "program": "our DFT code", "energy_above_hull_meV_per_atom": 0, "magnetic_order": "none"}, "notes_on_the_results": {"notes": ["The remaining notes are on the crystal's structure and ground state.", "The ground state's bands, in r²SCAN+rVV10, touch or overlap only slightly, and that functional can close a real gap."]}, "run_times": {"this_property": ["Our DFT code, r²SCAN+rVV10 single point with Bader charges (5 atoms, 578 k-points): 25 s on 4 vCPUs (Intel Xeon)."]}}